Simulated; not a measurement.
{"formula": "InAlVF6", "space_group": "P312", "property": "surface energy and band edges", "of": {"face": "(1 1 -2 0)", "termination": "F, with F at 0.68 Å beneath it as cut"}, "method": {"name": "r²SCAN+U (U = 1 eV on V) on a slab, with HSE06 for the band edges that are marked so", "program": "dft", "known_error": "Magnets with a gap are untested, and on ten faces of other crystals ionisation energies were on average 0.8 eV too low in r²SCAN and 0.4 eV off in HSE06, and up to 1.7 and 1.1 too low. No slab in those tests had a U."}, "notes": ["The slab was started in the crystal's magnetic order, and no other was tried at the face.", "The band edges are the crystal's own, and leave out the face's states in the gap.", "The moments are sizes, for each element's outermost atoms, however deep those lie. Each is within a sphere whose radius is about 0.4 of its atom's shortest bond, so a change in that bond at the face changes the value by that alone.", "The cut isn't flat, but goes round some atoms.", "The cut breaks 7.4 In–F (2.76 Å) and 7.4 V–F (2.09 Å) bonds per nm², for the two new faces together.", "With a U, the d or f electrons at a face may have several states, and no other was sought.", "The slab is bare and stoichiometric. A learned potential (PET-OMat) chose its cut and starting positions, from which r²SCAN+U relaxed it, with its middle held. A reconstruction may have been missed.", "The remaining notes are on the crystal's structure and ground state.", "In our tests on five chlorides and bromides, the gap in r²SCAN with a U was up to 1.5 eV too narrow. We have tested no fluoride, whose gap may be several eV too narrow.", "r²SCAN+U can choose the wrong magnetic order, or give one to a crystal that really has none."], "caution": "Some of these results are doubtful; see the notes after them.", "values": {"surface_energy_J_per_m2": 0.58, "ionisation_energy_eV": 4.46, "electron_affinity_eV": 2.21, "ionisation_energy_hse06_eV": 5.06, "electron_affinity_hse06_eV": 1.82, "gap_at_face_eV": 2.01, "empty_surface_states_below_conduction_bottom_eV": 0.24, "tensile_surface_stress_averaged_over_directions_N_per_m": 0.2, "outer_atoms_move_out_from_slab_middle_A": {"F": -0.05}, "moment_within_spheres_of_topmost_atoms_μB": {"V": 2.15}, "their_moment_within_spheres_in_the_crystal_μB": {"V": 2.29}}, "structure": {"cell": {"a": 5.258, "c": 5.931}, "sites": [["In", "1a", 0, 0, 0], ["Al", "1d", "1/3", "2/3", 0.5], ["V", "1f", "2/3", "1/3", 0.5], ["F", "6l", 0.0386, 0.3905, 0.3278]], "relaxed_in": "r²SCAN+U (U = 1 eV on V)", "starting_structure": "a calculated one from the Alexandria database", "slab": {"atoms": 54, "thickness_A": 15.8, "surface_cell": {"a": 5.93, "b": 9.11, "gamma": 90.0}}}, "ground_state": {"method": "r²SCAN+U", "program": "dft", "energy_above_hull_meV_per_atom": 60, "magnetic_order": "ferromagnetic", "kind_of_order_is_decided_in_this_method": false}, "notes_on_the_results": {"notes": ["Relaxing moves In atoms by up to 1.4 Å, so the values are of a face that has rearranged, and may no longer end as it was cut.", "Another cut of this face gives 0.53 J/m².", "The remaining notes are on the crystal's structure and ground state.", "The magnetic order is undecided, since the lowest states are too close to rank with confidence.", "The gap depends on the order: in r²SCAN+U and on the same k-points, another state, with opposed spins and no net moment, has a gap that is 0.06 eV wider."]}, "run_times": {"this_property": ["The learned potential PET-OMat, first guess at the structure, which DFT may not use (9 atoms): 7 s on 4 vCPUs (Intel Xeon).", "The learned potential PET-OMat, screening and relaxations of candidate slabs, 3 runs (at most 96 atoms): from 85 s (1 face) to 4.5 min (13 faces) on 16 vCPUs (Intel Xeon), summing to 7.4 min.", "r²SCAN+U relaxation in a fixed cell, 10 runs (spin-polarised, cell with vacuum): from 35 s (36 atoms, 8 k-points, 5 steps) to 8.8 min (108 atoms, 4 k-points, 17 steps) on 16 vCPUs, summing to 27 min.", "r²SCAN+U single point, 15 runs (spin-polarised): from 14 s (18 atoms, 60 k-points) to 2.6 min (108 atoms, 6 k-points, cell with vacuum) on 16 vCPUs, summing to 13 min.", "r²SCAN+U single point, 2 runs (9 atoms, spin-polarised): 26 s (114 k-points) and 28 s (120 k-points) on 4 vCPUs (Intel Xeon).", "r²SCAN+U single point with band energies, 5 runs (spin-polarised, cell with vacuum): from 83 s (54 atoms, 12 k-points, bands at 18 k-points) to 9.3 min (108 atoms, 6 k-points, bands at 12 k-points) on 16 vCPUs, summing to 19 min.", "r²SCAN+U single point with band energies (9 atoms, 4×4×4 k-mesh, bands at 1 k-point, spin-polarised): 18 s on 4 vCPUs (Intel Xeon).", "HSE06 single point with band energies (9 atoms, 4×4×4 k-mesh, bands at 2 k-points, spin-polarised): 34 s on 16 vCPUs (AMD EPYC).", "HSE06 single point, 4 runs (spin-polarised, cell with vacuum): from 1.8 min (36 atoms, 6 k-points) to 2.8 min (72 atoms, 2 k-points) on 16 vCPUs, summing to 9.0 min.", "Together these used 20 vCPU-hours.", "These runs were for 5 cuts of its faces together."]}}